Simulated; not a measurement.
{"material": "amorphous SiO₂/largely crystalline HfO₂ with an oxide layer of Tc", "family": "dipole layers between amorphous silica and largely crystalline hafnia", "design": {"dopant": "Tc", "codopant": null, "share": 50}, "added_cations_1e14_per_cm2": {"Tc": 7.26}, "method": "Learned potentials made this structure. NEP89 quenched the two films, and PET-MAD relaxed them, and then, with every mass set to 25 u, melted the middle of the stack at 5000 K, held it at 3200 K for 4.5 ps, cooled it to 1400 K in 9 ps and then to 100 K, and relaxed it. r²SCAN at 500 eV (PAW, Γ point, dipole correction) then relaxed it for up to 12 steps, towards 0.12 eV/Å. Atoms tagged 0 stayed where the potentials put them, and those tagged 2 moved as one body. The undoped stacks' and crystalline oxides' values were calculated beforehand in the DFT code, with the same PAW files. A threshold shift is the vacuum step of a blank, which is the same stack with a layer of HfO₂, less this stack's. In trials with Tc alone, no chain of bonds joined the silica to the hafnia in 8 of 11 cells. The shift of such a cell is that of two separate faces with the oxide between them, and not of a bonded gate stack.", "check_against_measurements": "This method missed its check: for six elements, differences between mean shifts were 0.32 V off, where 0.25 was allowed and predicting no change gives 0.44. That supports a large change's direction, and not its size. The other quantities are unchecked. No measured shift was compared for Tc.", "limits": "There is no silicon channel, gate metal or fixed charge, and the layer was put at the interface by hand. The potentials have no explicit long-range electrostatics. PET-MAD's energies favour large dipoles more than r²SCAN's do, so it probably exaggerates differences between layers. The slab's free faces can set its gap. The melt's height is fixed by an assumed volume for each oxide, which the added thickness mostly repeats.", "note": "This is one small glass. Its step scatters from glass to glass by 0.6 to 1.2 V, depending on the layer, so only the mean of many is a prediction. A state's shares are as the DFT code divides it among the atoms, and another division would give other shares.", "zero_of_the_shifts": "The blank only adds HfO₂ to HfO₂, which should shift nothing, yet its vacuum step lies 0.26 ± 0.05 V from that of the stack with no layer, for an unknown cause. So the zero of these shifts is unsure by about that much, and those from the blank were mostly more negative than the measured ones.", "r2SCAN": {"vacuum_step_hafnia_less_silica_eV": -1.47, "slab_gap_eV": 1.201, "highest_filled_state_shares": {"O": 0.95, "Si": 0.0, "Hf": 0.05, "Tc": 0.0}, "lowest_empty_state_shares": {"O": 0.49, "Si": 0.0, "Hf": 0.02, "Tc": 0.49}, "threshold_shift_V": -0.32, "largest_force_left_eV_per_angstrom": 0.224, "dopants": {"Tc": {"effective_coordination_number": 3.92, "oxygen_bond_angstrom": 1.719, "share_of_its_oxygens_on_Si": 0.0, "share_of_its_oxygens_on_Hf": 0.35}}, "Si_O_Si_bridges": 48, "oxygens_on_one_Si": 0, "O_O_bonds": 0}, "structure_from_the_learned_potentials": {"cell_angstrom": [10.5, 10.5, 33.0], "elements": "O O Si O Si O Si O O O O Si O Si O O Si O O O O O O Si O O O O Si O O O Si Si Si O O Si O O Si O Si O O Si Si O O Si O Si Si O Si Si O O O O O O O O O O O Si O O Si Si Hf O O Hf O Hf Hf O O O O O O Hf O Hf O O O O O Hf Hf O Hf Hf O O Hf Hf O O Hf Hf Hf O O Hf O Hf O O O O O O Hf Hf O O O Hf O Hf O O O O O O O O O O O O Hf O O O Hf Hf O O Tc O O O O O Tc O O Tc O O O O O O O O O O O Tc Tc Tc Tc O Tc O O O O O O O", "tags": "111000110001001010101111110011110111101001001100010100001011100110110101222222112212222211212222122111211211212111222212121211211121111121121121111111111111111111111111111111111111", "positions_angstrom": [[7.041, 2.667, 10.693], [3.488, 5.568, 10.219], [0.58, 6.219, 11.18], [10.055, 2.446, 9.287], [4.059, 4.326, 6.337], [10.076, 6.903, 8.128], [3.41, 6.143, 11.731], [8.021, 1.382, 12.705], [9.13, 8.247, 6.25], [6.52, 6.773, 8.092], [8.006, 0.011, 6.182], [4.375, 8.83, 10.926], [5.602, 4.932, 6.271], [1.937, 6.441, 6.029], [1.159, 7.3, 10.082], [5.473, 0.71, 6.919], [6.351, 5.41, 12.217], [7.048, 4.171, 8.324], [7.253, 6.738, 12.527], [9.766, 10.467, 8.035], [8.958, 0.368, 10.473], [5.601, 8.069, 10.238], [3.578, 9.528, 9.686], [3.039, 0.562, 9.652], [4.847, 3.46, 9.638], [9.828, 6.922, 11.924], [3.003, 5.303, 5.491], [2.064, 6.485, 7.654], [8.96, 0.181, 12.076], [6.903, 4.012, 12.906], [2.078, 3.401, 9.636], [4.739, 5.586, 12.528], [3.913, 1.186, 6.763], [8.377, 7.651, 11.738], [6.399, 3.843, 9.772], [4.769, 9.919, 12.073], [1.848, 5.844, 12.158], [9.46, 9.825, 6.545], [6.532, 5.218, 10.615], [7.665, 1.368, 8.376], [1.809, 9.397, 6.286], [8.084, 7.762, 10.123], [6.841, 5.403, 7.268], [6.835, 9.361, 8.295], [8.427, 9.164, 12.369], [0.568, 3.321, 10.242], [6.793, 7.977, 9.15], [0.389, 10.054, 5.761], [3.007, 0.001, 6.054], [4.226, 0.953, 12.162], [3.948, 2.685, 6.044], [3.452, 4.211, 9.364], [1.074, 7.456, 8.489], [0.328, 6.162, 5.724], [9.141, 1.09, 9.051], [9.542, 6.713, 6.602], [2.69, 1.061, 12.772], [3.537, 4.511, 7.817], [4.028, 1.386, 10.622], [5.399, 1.876, 12.78], [0.048, 4.844, 10.464], [3.166, 1.264, 8.209], [1.465, 8.93, 7.849], [0.718, 2.617, 11.702], [3.501, 7.748, 11.716], [2.218, 7.992, 5.524], [0.025, 0.293, 12.583], [6.864, 2.471, 12.315], [8.254, 5.712, 6.488], [1.585, 0.551, 10.396], [6.946, 0.243, 7.425], [1.276, 1.102, 11.925], [9.92, 8.728, 27.072], [2.916, 2.231, 25.503], [8.165, 4.635, 27.499], [8.169, 0.821, 25.984], [9.915, 2.233, 25.5], [4.667, 0.821, 25.987], [1.122, 4.87, 22.202], [8.158, 8.904, 23.665], [2.917, 7.479, 25.487], [1.168, 9.873, 27.504], [4.649, 8.729, 23.264], [8.171, 9.877, 27.505], [9.919, 4.952, 25.684], [6.419, 8.73, 27.076], [6.417, 10.206, 25.695], [1.17, 6.067, 25.967], [5.354, 2.725, 19.386], [8.142, 1.209, 23.727], [4.665, 9.876, 27.509], [4.76, 0.188, 19.509], [9.923, 7.479, 25.484], [2.919, 3.484, 27.085], [6.418, 3.488, 27.08], [8.166, 2.191, 27.456], [2.86, 1.891, 23.186], [9.917, 3.485, 27.082], [9.92, 10.206, 25.688], [0.957, 7.796, 18.878], [2.921, 7.586, 23.269], [0.374, 1.538, 20.137], [4.67, 2.189, 27.46], [4.794, 6.247, 23.796], [6.567, 7.565, 23.449], [1.168, 0.82, 25.982], [10.022, 2.085, 23.289], [1.217, 4.539, 20.029], [1.168, 7.431, 27.443], [9.88, 7.5, 23.287], [1.169, 4.629, 27.5], [8.086, 10.03, 21.983], [1.109, 6.176, 23.881], [1.185, 8.61, 23.052], [6.418, 4.952, 25.679], [8.171, 7.437, 27.438], [6.414, 2.232, 25.5], [2.92, 4.949, 25.686], [4.479, 4.743, 22.424], [8.169, 6.07, 25.965], [1.165, 1.058, 23.894], [4.67, 4.634, 27.501], [8.16, 6.342, 23.745], [2.918, 8.728, 27.075], [9.525, 1.025, 21.609], [6.309, 2.047, 23.236], [1.164, 2.186, 27.457], [10.388, 5.284, 17.626], [5.135, 8.12, 19.552], [2.776, 3.875, 23.217], [6.42, 7.482, 25.486], [4.662, 0.566, 16.319], [5.985, 2.89, 15.692], [3.015, 8.478, 21.275], [2.448, 4.383, 17.396], [7.269, 2.677, 21.143], [4.672, 7.436, 27.438], [7.666, 4.205, 18.875], [4.854, 9.4, 21.336], [2.918, 10.204, 25.691], [6.102, 3.963, 23.222], [4.625, 1.209, 23.921], [4.669, 6.068, 25.965], [1.009, 8.455, 20.89], [7.774, 9.944, 19.833], [0.469, 2.605, 18.206], [4.852, 6.43, 19.276], [3.451, 0.594, 21.575], [2.886, 8.087, 16.955], [5.386, 5.45, 20.67], [2.648, 2.052, 19.371], [6.633, 8.372, 21.636], [1.035, 4.258, 18.294], [8.946, 1.89, 19.327], [5.16, 8.041, 15.049], [7.991, 8.817, 18.496], [7.208, 0.488, 15.26], [0.383, 7.826, 15.975], [9.598, 8.748, 21.576], [6.907, 1.464, 17.958], [4.428, 2.744, 21.684], [0.177, 6.55, 21.568], [2.753, 9.091, 14.246], [2.916, 6.036, 21.967], [1.217, 2.444, 21.729], [6.204, 0.423, 21.91], [6.764, 9.032, 17.361], [6.173, 1.328, 16.284], [3.494, 7.913, 15.18], [7.372, 2.66, 19.408], [4.105, 1.678, 20.134], [9.513, 9.163, 17.756], [1.125, 8.563, 17.282], [5.561, 5.943, 17.84], [7.97, 7.222, 19.037], [10.002, 3.975, 22.965], [1.234, 10.226, 17.119], [3.199, 6.236, 19.109], [3.011, 6.398, 14.636], [0.988, 10.258, 20.055]]}, "structure_after_r2SCAN": {"cell_angstrom": [10.5, 10.5, 33.0], "elements": "O O Si O Si O Si O O O O Si O Si O O Si O O O O O O Si O O O O Si O O O Si Si Si O O Si O O Si O Si O O Si Si O O Si O Si Si O Si Si O O O O O O O O O O O Si O O Si Si Hf O O Hf O Hf Hf O O O O O O Hf O Hf O O O O O Hf Hf O Hf Hf O O Hf Hf O O Hf Hf Hf O O Hf O Hf O O O O O O Hf Hf O O O Hf O Hf O O O O O O O O O O O O Hf O O O Hf Hf O O Tc O O O O O Tc O O Tc O O O O O O O O O O O Tc Tc Tc Tc O Tc O O O O O O O", "tags": "111000110001001010101111110011110111101001001100010100001011100110110101222222112212222211212222122111211211212111222212121211211121111121121121111111111111111111111111111111111111", "positions_angstrom": [[7.036, 2.661, 10.697], [3.491, 5.569, 10.22], [0.588, 6.223, 11.186], [10.055, 2.446, 9.287], [4.059, 4.326, 6.337], [10.076, 6.903, 8.128], [3.414, 6.151, 11.727], [7.995, 1.359, 12.723], [9.13, 8.247, 6.25], [6.52, 6.773, 8.092], [8.006, 0.011, 6.182], [4.374, 8.83, 10.918], [5.602, 4.932, 6.271], [1.937, 6.441, 6.029], [1.165, 7.297, 10.083], [5.473, 0.71, 6.919], [6.346, 5.402, 12.221], [7.048, 4.171, 8.324], [7.26, 6.724, 12.528], [9.766, 10.467, 8.035], [8.944, 0.375, 10.475], [5.601, 8.066, 10.238], [3.574, 9.528, 9.684], [3.027, 0.556, 9.645], [4.843, 3.45, 9.641], [9.834, 6.925, 11.929], [3.003, 5.303, 5.491], [2.064, 6.485, 7.654], [8.947, 0.174, 12.072], [6.889, 4.0, 12.917], [2.077, 3.402, 9.634], [4.736, 5.595, 12.543], [3.913, 1.186, 6.763], [8.38, 7.642, 11.733], [6.394, 3.837, 9.768], [4.77, 9.925, 12.061], [1.857, 5.857, 12.176], [9.46, 9.825, 6.545], [6.52, 5.207, 10.622], [7.665, 1.368, 8.376], [1.809, 9.397, 6.286], [8.083, 7.754, 10.124], [6.841, 5.403, 7.268], [6.835, 9.361, 8.295], [8.419, 9.156, 12.366], [0.569, 3.322, 10.24], [6.793, 7.977, 9.15], [0.389, 10.054, 5.761], [3.007, 0.001, 6.054], [4.213, 0.951, 12.153], [3.948, 2.685, 6.044], [3.452, 4.21, 9.364], [1.074, 7.456, 8.489], [0.328, 6.162, 5.724], [9.141, 1.09, 9.051], [9.542, 6.713, 6.602], [2.675, 1.036, 12.766], [3.537, 4.511, 7.817], [4.005, 1.387, 10.62], [5.376, 1.886, 12.772], [0.058, 4.846, 10.475], [3.166, 1.264, 8.209], [1.465, 8.93, 7.849], [0.717, 2.612, 11.698], [3.504, 7.755, 11.723], [2.218, 7.992, 5.524], [0.01, 0.29, 12.579], [6.849, 2.46, 12.313], [8.254, 5.712, 6.488], [1.57, 0.547, 10.386], [6.946, 0.243, 7.425], [1.262, 1.094, 11.915], [9.698, 8.825, 27.684], [2.695, 2.328, 26.115], [7.944, 4.732, 28.11], [7.947, 0.918, 26.595], [9.693, 2.33, 26.112], [4.446, 0.918, 26.598], [0.892, 4.998, 22.799], [7.92, 9.031, 24.296], [2.695, 7.576, 26.098], [0.946, 9.97, 28.116], [4.44, 8.83, 23.889], [7.95, 9.974, 28.116], [9.697, 5.048, 26.296], [6.197, 8.827, 27.688], [6.195, 10.302, 26.306], [0.948, 6.163, 26.578], [4.977, 2.837, 19.87], [7.938, 1.307, 24.331], [4.443, 9.973, 28.121], [4.529, 0.273, 20.15], [9.702, 7.576, 26.096], [2.697, 3.581, 27.696], [6.196, 3.584, 27.692], [7.944, 2.288, 28.068], [2.624, 2.019, 23.809], [9.695, 3.582, 27.694], [9.698, 10.302, 26.3], [0.716, 8.049, 19.384], [2.697, 7.694, 23.891], [0.177, 1.724, 20.747], [4.448, 2.286, 28.072], [4.566, 6.345, 24.393], [6.362, 7.694, 24.062], [0.947, 0.917, 26.594], [9.811, 2.209, 23.893], [1.009, 4.558, 20.619], [0.946, 7.527, 28.054], [9.654, 7.624, 23.902], [0.947, 4.726, 28.112], [7.871, 10.178, 22.608], [0.883, 6.29, 24.481], [0.966, 8.725, 23.665], [6.196, 5.049, 26.29], [7.949, 7.534, 28.05], [6.192, 2.329, 26.111], [2.698, 5.046, 26.298], [4.228, 4.87, 23.017], [7.947, 6.167, 26.576], [0.938, 1.162, 24.503], [4.448, 4.73, 28.112], [7.941, 6.46, 24.343], [2.696, 8.824, 27.686], [9.248, 1.239, 22.162], [6.087, 2.143, 23.912], [0.942, 2.283, 28.069], [10.692, 5.42, 18.026], [4.895, 8.232, 20.176], [2.547, 4.01, 23.836], [6.198, 7.579, 26.098], [4.268, 0.521, 17.183], [5.124, 2.998, 16.482], [2.785, 8.611, 21.897], [2.637, 4.24, 18.211], [6.879, 2.833, 21.597], [4.45, 7.533, 28.05], [7.186, 4.487, 19.453], [4.626, 9.52, 21.98], [2.696, 10.301, 26.302], [5.852, 4.04, 23.766], [4.39, 1.33, 24.533], [4.447, 6.165, 26.577], [0.784, 8.592, 21.507], [7.598, 10.258, 20.433], [0.361, 2.711, 18.692], [4.486, 6.581, 19.845], [3.242, 0.694, 22.206], [2.639, 8.08, 17.37], [5.051, 5.575, 21.204], [2.346, 2.064, 20.023], [6.436, 8.529, 22.238], [1.094, 4.285, 18.867], [8.806, 2.401, 19.899], [5.184, 8.004, 15.874], [7.814, 9.227, 19.021], [6.553, 0.854, 15.677], [0.012, 8.153, 16.533], [9.391, 8.911, 22.224], [6.707, 1.771, 18.465], [4.058, 2.89, 22.219], [-0.042, 6.683, 22.154], [3.038, 9.285, 14.754], [2.678, 6.17, 22.561], [0.991, 2.546, 22.376], [5.984, 0.569, 22.55], [6.586, 9.551, 17.902], [5.641, 1.472, 16.934], [3.523, 7.986, 15.696], [7.152, 2.892, 19.91], [3.868, 1.772, 20.73], [9.347, 9.617, 18.331], [0.952, 8.737, 17.785], [5.151, 6.104, 18.387], [7.795, 7.602, 19.443], [9.789, 4.098, 23.583], [1.211, 10.382, 17.676], [2.813, 6.459, 19.731], [3.057, 6.562, 14.943], [0.697, 10.414, 20.71]]}, "run_times": ["melt and quench of 2 cells with the learned potential PET-MAD, 64 runs (180 atoms): 2,883 to 8,793 s each on 4 vCPUs (AMD EPYC, Intel Xeon).", "r²SCAN relaxation, 114 runs (180 atoms): 167 to 1,161 s each on 16 vCPUs (AMD EPYC, Intel Xeon).", "HSE06 single point, 4 runs (180 atoms): 916 to 1,909 s each on 16 vCPUs (AMD EPYC, Intel Xeon).", "r²SCAN relaxation (180 atoms): 895 s on 16 vCPUs (AMD EPYC)."]}